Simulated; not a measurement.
{"formula": "AgHBr", "space_group": "Fmmm", "property": "spin–orbit splittings at the band edges", "method": {"name": "r²SCAN with spin–orbit coupling", "program": "dft", "known_error": "In our tests on 11 semiconductors with no atom heavier than tellurium, r²SCAN's split-off energies were typically 5% under the measured ones (in Carrier and Wei, arXiv:cond-mat/0403409), while its gaps are usually too narrow, and its spin splittings have had only one test against measurement (Sakano et al., arXiv:1205.3005)."}, "notes": ["The bands, and so the gap, were made self-consistent with spin–orbit coupling, with no atom moved.", "The crystal has an inversion, which with time reversal keeps every level twofold, so no band's spins are split.", "Coordinates of k are in the reciprocal axes of the conventional cell.", "The remaining notes are on the crystal's structure and ground state.", "r²SCAN+rVV10 puts Cu's and Ag's filled d levels too high, so such a compound's gap is typically 1 to 2 eV too narrow, and can close."], "structure": {"cell": {"a": 5.974, "b": 6.001, "c": 14.435}, "sites": [["Ag", "8f", 0.25, 0.25, 0.25], ["H", "8g", 0.0624, 0, 0], ["Br", "8i", 0, 0, 0.3717]], "relaxed_in": "r²SCAN+rVV10", "starting_structure": "a calculated one from the Open Quantum Materials Database"}, "values": {"r²SCAN_gap_without_the_coupling_eV": 2.34, "r²SCAN_gap_with_the_coupling_eV": 2.26, "valence_top_at": "zone-boundary point k = (0, 0, 1)", "conduction_bottom_at": "Γ", "valence_spin_splitting_meV": 0, "valence_spin_splitting_coefficient_α_eV_Å": 0, "conduction_spin_splitting_meV": 0, "conduction_spin_splitting_coefficient_α_eV_Å": 0}, "ground_state": {"method": "r²SCAN+rVV10", "program": "dft", "energy_above_hull_meV_per_atom": 59, "magnetic_order": "none"}, "notes_on_the_results": {"notes": ["Without the coupling, neither edge is a threefold level that lies clear of the other bands, so no split-off energy is given."]}, "run_times": {"this_property": ["r²SCAN single point, 2 runs (6 atoms): 7 s (64 k-points) and 10 s (320 k-points) on 4 vCPUs (Intel Xeon).", "r²SCAN single point with band energies, 2 runs (6 atoms, 64 k-points): 7 s (bands at 8 k-points) and 11 s (bands at 87 k-points) on 4 vCPUs (Intel Xeon).", "r²SCAN+SOC single point with band energies (6 atoms, 64 k-points, with a search for the band edges over many further k-points): 8 s on 16 vCPUs (Intel Xeon).", "Together these used 4.5 vCPU-minutes."]}}